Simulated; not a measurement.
{"formula": "Ta2V4In3C3", "space_group": "C2/c", "property": "orbital make-up of the electronic states", "method": {"name": "r²SCAN, with Löwdin's projections of the states", "program": "our DFT code", "known_error": "In our tests on 61 crystals, our DFT code and VASP agreed within 0.05 eV on a centre and 1 point on a share nine times in ten, but another choice of orbitals often changes a share by 10 to 60% of itself, and typically moves a centre by 0.1 eV, or by 0.3 for an early metal's d and 0.7 for a metal's p."}, "notes": ["Our DFT code projects the states on free atoms' orbitals, made orthogonal by Löwdin's method, and our own script averages over energy, so counts and shares are approximate.", "A shell's centre is the mean energy of the middle 80% of its filled states, over all its element's atoms, and its marks are the means around their 10% and 90% points. Its count includes its share of the bonds, so a formally empty shell has one too.", "Energies are from the Fermi level, and states are counted down to −17 eV. A shell may have gaps between its marks, so its centre is a mean and needn't be a level. Weight in a distant band can pull a mark far out, and the centre too.", "Densities of states are of both spins, and are converged to about 5%, except beside narrow peaks and in dips. Those at the Fermi level are averaged over about 0.1 eV, so beside a steep edge they take in its tail.", "The rest of the states lies in shells that aren't named, such as most elements' outer s, or in no orbital, as between the atoms. Most metals' empty p shells aren't projected on, so their neighbours' counts and shares take in part of that weight.", "These states are calculated without spin–orbit coupling, which would split In 5p and Ta 5d."], "caution": "The crystal's structure or ground state is in some doubt; see the notes after the results.", "structure": {"cell": {"a": 9.214, "b": 5.31, "c": 14.184, "beta": 102.49}, "sites": [["Ta", "8f", 0.0558, 0.0842, 0.916], ["V", "8f", 0.1092, 0.4183, 0.077], ["V", "8f", 0.2239, 0.4156, 0.4228], ["In", "4e", 0, 0.5664, 0.25], ["In", "8f", 0.1754, 0.0924, 0.2499], ["C", "4c", 0.25, 0.25, 0], ["C", "8f", 0.0845, 0.2558, 0.4995]], "relaxed_in": "r²SCAN", "starting_structure": "a calculated one from the Open Quantum Materials Database"}, "values": {"filled_shells": {"Ta 5d": {"electrons_per_atom": 4.0, "centre_eV": -3.53, "lower_mark_eV": null, "upper_mark_eV": -0.8}, "V 3d": {"electrons_per_atom": 3.9, "centre_eV": -2.4, "lower_mark_eV": -6.1, "upper_mark_eV": -0.4}, "In 5s": {"electrons_per_atom": 1.1, "centre_eV": -6.25, "lower_mark_eV": -9.5, "upper_mark_eV": -2.6}, "In 5p": {"electrons_per_atom": 2.3, "centre_eV": -3.71, "lower_mark_eV": null, "upper_mark_eV": -1.5}, "C 2p": {"electrons_per_atom": 3.3, "centre_eV": -4.79, "lower_mark_eV": -6.3, "upper_mark_eV": -3.5}}, "states_at_the_fermi_level_per_eV_per_atom": 0.52, "mean_states_per_eV_per_atom_in_ranges_from_the_fermi_level": {"−1.5 to 0 eV": 0.44, "−0.3 to 0 eV": 0.49, "0 to 0.3 eV": 0.58, "0 to 1.5 eV": 0.73}, "shares_at_the_fermi_level_percent": {"V 3d": 72, "Ta 5d": 15, "In 5p": 7, "C 2p": 3, "In 5s": 1, "the rest": 3}, "states_at_the_fermi_level_per_eV_per_atom_of_its_element": {"Ta 5d": 0.45, "V 3d": 1.12, "In 5s": 0.01, "In 5p": 0.14, "C 2p": 0.054}}, "ground_state": {"method": "r²SCAN", "program": "our DFT code", "energy_above_hull_meV_per_atom": 29, "magnetic_order": "antiferromagnetic", "kind_of_order_is_decided_in_this_method": false}, "notes_on_the_results": {"notes": ["Part of Ta 5d lies far down, among the s bands, which pull its lower mark down to −8.7 eV, so that isn't given as a value.", "Part of In 5p lies far down, among the s bands, which pull its lower mark down to −8.1 eV, so that isn't given as a value.", "Within 1.5 eV of the Fermi level the density of states, per eV and atom and averaged over about 0.1 eV, is highest (1.00) at the upper end of that range. Within 1.5 eV of the Fermi level it is lowest (0.30) at −1.00 eV.", "The remaining notes are on the crystal's structure and ground state.", "The magnetic order is undecided, since the lowest states are too close to rank with confidence. Only some starts reach its moments, and DFT often gives such a metal moments that the real one lacks, so this one's may not be real."]}, "run_times": {"this_property": ["Our DFT code, r²SCAN single point with density of states (48 atoms, 84 k-points, 520-point k-mesh for the density of states, spin-polarised): 10 min on 16 vCPUs (Intel Xeon)."]}}